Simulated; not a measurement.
{"title": "A matched pair for the selective deposition of HfO₂: HfCpCl₃, with no inhibitor, on TiN(100) and on SiO₂", "precursor": "HfCpCl₃ [trichloro(cyclopentadienyl)hafnium]", "series": ["Selective deposition: HfCpCl₃ [trichloro(cyclopentadienyl)hafnium], with no inhibitor, on two surfaces. The first is each member in turn, and the second is amorphous SiO₂ with 4.1 OH per nm²", "Selective deposition: each precursor, with no inhibitor, on two surfaces. The first is bare TiN(100), and the second is amorphous SiO₂ with 4.1 OH per nm²"], "method": "Plane-wave PAW DFT, on periodic slabs. Learned potentials quenched any glass and proposed the poses and paths, and r²SCAN+rVV10 refined the lowest, so it gives the structures, bond lengths and charges. The other functionals' energies are single points on those structures, with hybrids only where the slab has a gap. A lower pose or path may exist, and only a few sorts of first reaction were searched.", "known_errors": "Such calculations failed our test of whether they predict a measured selectivity. A kinetic rule, which we fixed beforehand, turned their energies into a call of growth on one surface, on the other, or with no selectivity. It was right for 22 of 50 published cases (44%), where always saying “no selectivity” is right for 25. Of the 25 selective cases it got 6 and had 3 backwards, and it called 9 of the other 25 selective. Where all the functionals agreed it was right for 19 of 38. On 24 further cases it got 11, as does that same guess. This tests the slabs, the energies and that rule together, and says nothing of any one energy's accuracy. The simpler comparisons of rates that are given here weren't tested themselves, and neither they nor the methods' agreement should be read as a forecast of whether or where a film grows. Each surface is one small, ideal patch, which is taken to stay as it is. A rate is that of the most reactive site that was found, however scarce, so a face with few such sites can seem as reactive as one with many. Steps, grain boundaries, dirt, later reactions, the precursor's decomposition in the gas and the growth of nuclei are left out, so a ratio of first steps' rates isn't a film's selectivity. This method's transition states missed our check against measurements: r²SCAN+rVV10 put 18 of 19, mostly of small molecules on silicon and metals, lower against the gas than experiments do, and was off by 0.38 eV on average (76% of their mean size, or 3.7 decades in a rate at 250 °C), and rev-vdW-DF2 by 0.30 eV (59%). A second check judged r²SCAN+rVV10's mean errors by pass marks that we fixed beforehand. Its measurements are mostly of small molecules, and its desorptions mostly of weakly bound ones, near 200 K. The 55 free-energy barriers to desorption from metals were 22% off, mostly too high, which passes, but is no better than guessing one value for all (rev-vdW-DF2 was 30% off, mostly too low, and misses). Without Au and Ag r²SCAN+rVV10's error is 32%, which would miss. The 31 on bare oxides and graphite were 18% off, which passes (rev-vdW-DF2 was 29% off, and misses). The 20 prefactors of desorption were 1.5 decades off, mostly too high, which only just passes, but is no better than guessing one value for all. The 16 free-energy barriers to a first reaction on metals were 26% off, mostly too low, which misses (rev-vdW-DF2 was 26% off, mostly too low, and misses). The 14 free-energy barriers to a layer's decomposition on metals were 51% off, mostly too high, which misses, and is no better than guessing one value for all (rev-vdW-DF2 was 50% off, and misses). The worst was four times too high, in a perfect layer that left its fragments no free site, and 3 more layers gave no value. The 10 chances that a precursor reacts at a collision were 4.2 decades off, too high in 8, which misses, and is no better than guessing one value for all (rev-vdW-DF2 was 4.0 decades off, too high in 8, and misses). About half of those references are our estimates from the dose that saturates a face, whereas the calculation is for its best site. The 12 chances that H₂ or CH₄ reacts at a collision with a metal were 1.6 decades off, too high in 12, which passes (rev-vdW-DF2 was 1.0 decades off, too high in 10, and passes). The 43 full layers' densities were 27% off, which misses. On metals the outcome was right for 42 of 43 molecules that react on heating, and 18 of 27 that leave whole, which misses. Another 5 of its slowest cases hadn't ended. No rate was checked for a precursor of Mo, Ru or Hf, on a native oxide, or for any precursor on a layer. The SiO₂ slab isn't in its lowest form. The values here count from the slab as it was prepared, unless they say otherwise.", "definitions": "Energies are electronic ones, in eV, with no zero-point term. A binding energy, a top and a reaction energy count from the surface and the molecule apart, and are negative where they lie lower. A reaction's top is its highest saddle, or what stands in for one, and its products may lie higher still. Its barrier is that top above the whole molecule's bound state, as it's given. No barrier was searched between that state and the gas or a path's start, so the desorption barrier is taken as the binding's size. A reaction's values are those of the site where its path was followed, and its product may lie lower at another. A table of the fastest reaction's rates takes each method's own fastest at each temperature. A star marks what is bound to the surface, and ·H a molecule or ligand that has taken up a hydrogen.", "rates": {"about": "Rates are by transition-state theory, from each named method's energies on r²SCAN+rVV10's structures, with a value for each temperature. The spread is the range of the methods' logarithms. rev-vdW-DF2 and optB88-vdW are close kin, so their agreement shows little. Gases are ideal, with their translation, rigid rotation, symmetry number and spin. Calculated vibrations are r²SCAN+rVV10's harmonic ones, of the whole molecule and of the surface's light atoms that it engages. A small imaginary one counts as real, and any under 50 cm⁻¹ is raised to that. Estimated vibrations come from a rule of ours, which turns a gas's rigid motions into soft vibrations and is fitted to calculated ones, so their prefactors are only typical ones. On 919 calculated states, most of them outside that fit, it misses the free energy's thermal part by 12% on average (about 13-fold in a rate at 280 °C), and by far more with bulky ligands, so it's shifted to match a like calculated state where there is one. Every site is taken to cover 0.2 nm², to match the calculated one, to ignore its neighbours and to trap each molecule that strikes it while it's empty. Desorption follows from that by detailed balance. “At once” marks a constant over kT/h, about 10¹³ s⁻¹, where this theory fails and no spread is given. A reaction's rate is how fast an unreacted site is converted for good, if that were its only reaction. A product can fall back until its by-product leaves, or until a further step uses it up, which is assumed to take a second. Only the time that a site spends unreacted is counted, so a rate can exceed that step's. The rate includes the wait for a molecule, so it can't exceed the collisions, and methods that all reach that limit may still differ on the barrier. Tunnelling, other conformers and a weakly bound molecule's free gliding are left out, so the spread isn't the whole error. These are single steps on an ideal face, and not rates of growth.", "celsius": [150, 250, 350], "pressures_Pa": {"precursor": 10}}, "surfaces": {"TiN(100)": {"is": "bare TiN(100)", "work_function_eV": {"r²SCAN+rVV10": 2.79}}, "SiO₂": {"is": "amorphous SiO₂ with 4.1 OH per nm²", "note": "This is one patch of 1.5 nm² of one glass, whose sites differ from each other and from other patches'. It has strained small rings, and hollows about 5 Å deep.", "slab's_band_edges_from_the_vacuum_eV": {"r²SCAN+rVV10": {"highest_filled": -8.15, "lowest_empty": -1.93}, "HSE06-D3(BJ)": {"highest_filled": -9.09, "lowest_empty": -1.75}}}}, "precursor_on_the_clean_surfaces": {"TiN(100)": {"cell": "1.16 nm², 104 atoms before the gas, 3×3 k-points and 510 eV", "whole_molecule": {"held_by": "1 bond between its Hf and the face's N and 3 bonds between its Cl and the face's Ti", "shortest_distances_Å": {"its Hf to the face's N": 2.13, "its Cl to the face's Ti": 2.51}, "its_most_stretched_bond": "Hf–Cl, by 9%", "bader_charge_of_the_bound_molecule_e": -0.52, "binding_energy_eV": {"r²SCAN+rVV10": -2.64, "rev-vdW-DF2": -2.25, "optB88-vdW": -2.43, "spread": "0.39 eV (15%)"}, "vibrations": "calculated", "desorption": {"log10_prefactor_per_second_at_250_C": 19.5, "log10_rate_constant_per_second": {"r²SCAN+rVV10": [-10.7, -4.9, -1.0], "rev-vdW-DF2": [-6.1, -1.2, 2.1], "optB88-vdW": [-8.2, -2.9, 0.7], "spread": [4.6, 3.7, 3.1]}}}, "fastest_reaction_by_r²SCAN+rVV10_at_250_C": {"equation": "HfCpCl₃ → Hf(C₅H₅)Cl₂* + Cl*", "doubts": ["Some of these results are doubtful; see the notes after them."], "sort": "scission of its Hf–Cl bond", "lengths_at_its_top_Å": {"Hf–Cl, parting": 3.48}, "bader_charge_of_the_gas's_atoms_at_its_end_e": -0.62, "barrier_eV": {"r²SCAN+rVV10": 0.52, "rev-vdW-DF2": 0.5, "optB88-vdW": 0.49, "spread": "0.03 eV (6%)"}, "top_eV": {"r²SCAN+rVV10": -2.12, "rev-vdW-DF2": -1.76, "optB88-vdW": -1.94, "spread": "0.36 eV (17%)"}, "reaction_energy_eV": {"r²SCAN+rVV10": -2.48, "rev-vdW-DF2": -2.08, "optB88-vdW": -2.27, "spread": "0.40 eV (16%)"}, "vibrations": "calculated", "log10_prefactor_per_second_at_250_C": 12.9, "notes_on_the_results": {"doubts": ["By r²SCAN+rVV10 at 250 °C its product mostly falls back, so its rate rests on the assumed further step, and would be higher if that is quicker."]}}, "other_reactions": [{"equation": "HfCpCl₃ → C₅H₄Cl₃Hf* + H*, by C–H scission, with the H going to the face's N", "r²SCAN+rVV10": {"top_eV": -1.63, "reaction_energy_eV": -1.69}, "notes_on_the_results": {"doubts": ["At 250 °C its product mostly falls back."]}}]}, "SiO₂": {"cell": "1.45 nm², 101 atoms before the gas, 1×1 k-points and 540 eV", "whole_molecule": {"held_by": "2 bonds between its Hf and the face's O and 3 hydrogen bonds between its Cl and the face's H", "shortest_distances_Å": {"its Hf to the face's O": 2.35, "its Cl to the face's H": 2.23}, "its_most_stretched_bond": "Hf–Cl, by 6%", "bader_charge_of_the_bound_molecule_e": -0.01, "binding_energy_eV": {"r²SCAN+rVV10": -1.14, "rev-vdW-DF2": -0.85, "optB88-vdW": -1.12, "HSE06-D3(BJ)": -1.18, "ωB97M-V": -1.29, "spread": "0.44 eV (39%)"}, "vibrations": "calculated", "desorption": {"log10_prefactor_per_second_at_250_C": 19.0, "log10_rate_constant_per_second": {"r²SCAN+rVV10": [6.9, 9.2, 10.8], "rev-vdW-DF2": [10.3, 12.0, "at once"], "optB88-vdW": [7.1, 9.4, 10.9], "HSE06-D3(BJ)": [6.4, 8.8, 10.5], "ωB97M-V": [5.1, 7.8, 9.6], "spread": [5.2, 4.2, null]}}}, "fastest_reaction_by_r²SCAN+rVV10_at_250_C": {"equation": "O–H* + HfCpCl₃ → O–Hf(C₅H₅)Cl₂* + HCl", "doubts": ["Some of these results are doubtful; see the notes after them."], "sort": "exchange of its Cl with the face's O–H", "lengths_at_its_top_Å": {"O–H, parting": 1.41, "H–Cl, forming": 1.41, "Hf–O, forming": 2.04}, "barrier_eV": {"r²SCAN+rVV10": 0.72, "rev-vdW-DF2": 0.53, "optB88-vdW": 0.58, "HSE06-D3(BJ)": 0.67, "ωB97M-V": 0.94, "spread": "0.41 eV (57%)"}, "top_eV": {"r²SCAN+rVV10": -0.41, "rev-vdW-DF2": -0.32, "optB88-vdW": -0.54, "HSE06-D3(BJ)": -0.5, "ωB97M-V": -0.35, "spread": "0.22 eV (54%)"}, "reaction_energy_with_the_by_product_in_the_gas_eV": {"r²SCAN+rVV10": -0.43, "rev-vdW-DF2": -0.41, "optB88-vdW": -0.58, "HSE06-D3(BJ)": -0.58, "ωB97M-V": -0.48, "spread": "0.17 eV (40%)"}, "desorption_barrier_of_the_by_product_eV": {"r²SCAN+rVV10": 0.35, "rev-vdW-DF2": 0.31, "optB88-vdW": 0.39, "HSE06-D3(BJ)": 0.37, "ωB97M-V": 0.34, "spread": "0.08 eV (23%)"}, "vibrations": "calculated", "log10_prefactor_per_second_at_250_C": 12.6, "notes_on_the_results": {"doubts": ["Another proposed path, which might be lower, came to nothing in DFT.", "A path with a saddle 0.38 eV lower was passed over, for its poorer product or its other stages."]}}, "other_reactions": [{"equation": "O–H* + HfCpCl₃ → O–HfCl₃* + CpH", "r²SCAN+rVV10": {"top_eV": -0.02, "reaction_energy_with_the_by_product_in_the_gas_eV": -0.46}, "notes_on_the_results": {"doubts": ["A neighbouring proton served, and at the path's end its group hasn't got the reacting group's own in return."]}}]}}, "comparison": {"about": "These are calculated steps on ideal slabs, and no forecast of whether or where a film grows, even where the methods agree. A rule that we built on such steps called 22 of 50 published cases of selective deposition rightly (44%), where always saying “no selectivity” gets 25. What follows comes from the same states as the rates above. The precursor's uptake is how often an empty site gains it for at least a second. Where the bound molecule stays that long, every collision is assumed to count, less any that a calculated saddle before that state turns back. Otherwise it's the collisions times the chance of its likeliest reaction that leaves its central atom there. It has a range where a product can fall back or carry that atom off, or where the whole molecule, if it ignored its neighbours, would fill most sites but leaves within a second, as the further step that uses that state up takes a second or no time. Where r²SCAN+rVV10 has a by-product leave within that second, its calculated exit is the further step, and gives no range.", "log10_of_the_precursor's_uptake_on_TiN(100)_over_that_on_SiO₂": {"r²SCAN+rVV10": [1.2, 2.2, 2.8], "rev-vdW-DF2": [2.3, 3.1, "1.1 to 3.6"], "optB88-vdW": [0.2, 1.0, 0.8], "spread": [2.1, 2.1, 2.8]}, "at_250_C": "By r²SCAN+rVV10, on TiN(100) the precursor binds by 2.6 eV and stays, and is assumed to be taken up at every collision, which is an upper limit, as any barrier on its way in is left out. On SiO₂ the precursor is taken up by reacting (O–H* + HfCpCl₃ → O–Hf(C₅H₅)Cl₂* + HCl), at about 10^2 s⁻¹. On SiO₂ that reaction may have an easier way than the one that is given, so the rate may be too low. Its calculated uptake is at least tenfold faster on TiN(100) by all 3 methods. It's over 1 s⁻¹ on both by all 3 methods."}, "run_times": {"about": "Measured hours of all the calculations that this pair draws on, most of which other records share. A card is a GPU.", "programs": ["dft", "dft", "PET-MAD-S 1.6.0", "simple-dftd3 1.7"], "r²SCAN+rVV10": {"core_hours": 318.71, "card_hours": 0.05}, "rev-vdW-DF2": {"core_hours": 20.08}, "optB88-vdW": {"core_hours": 22.95}, "HSE06-D3(BJ)": {"core_hours": 12.48, "card_hours": 0.01}, "ωB97M-V": {"core_hours": 29.15, "card_hours": 0.02}, "searches, and other runs": {"core_hours": 151.28, "card_hours": 0.08}}}